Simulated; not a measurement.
{"formula": "Sr2VO4Cl", "space_group": "Pbcm", "property": "spin–orbit splittings at the band edges", "method": {"name": "r²SCAN with spin–orbit coupling", "program": "dft", "known_error": "In our tests on 11 semiconductors with no atom heavier than tellurium, r²SCAN's split-off energies were typically 5% under the measured ones (in Carrier and Wei, arXiv:cond-mat/0403409), while its gaps are usually too narrow, and its spin splittings have had only one test against measurement (Sakano et al., arXiv:1205.3005)."}, "notes": ["The bands, and so the gap, were made self-consistent with spin–orbit coupling, with no atom moved.", "The crystal has an inversion, which with time reversal keeps every level twofold, so no band's spins are split.", "Coordinates of k are in the reciprocal axes of the conventional cell.", "The remaining notes are on the crystal's structure and ground state.", "In our tests on thirteen oxides of pentavalent V, the gap in r²SCAN was from 13% narrower than the measured one to 30% wider, and more often wider."], "values": {"r²SCAN_gap_without_the_coupling_eV": 4.18, "r²SCAN_gap_with_the_coupling_eV": 4.17, "valence_top_at": "zone-boundary point k = (0.5, 0, 0)", "conduction_bottom_at": "zone-boundary point k = (0.5, 0, 0)", "valence_spin_splitting_meV": 0, "valence_spin_splitting_coefficient_α_eV_Å": 0, "conduction_spin_splitting_meV": 0, "conduction_spin_splitting_coefficient_α_eV_Å": 0}, "structure": {"cell": {"a": 6.554, "b": 7.505, "c": 11.493}, "sites": [["Sr", "4c", 0.1242, 0.25, 0], ["Sr", "4d", 0.364, 0.5335, 0.25], ["V", "4c", 0.6272, 0.25, 0], ["O", "8e", 0.2168, 0.5738, 0.0293], ["O", "8e", 0.4716, 0.2259, 0.619], ["Cl", "4d", 0.0121, 0.8118, 0.25]], "relaxed_in": "r²SCAN", "starting_structure": "a calculated one from the Materials Project"}, "ground_state": {"method": "r²SCAN", "program": "dft", "energy_above_hull_meV_per_atom": 0, "magnetic_order": "none"}, "notes_on_the_results": {"notes": ["Without the coupling, neither edge is a threefold level that lies clear of the other bands, so no split-off energy is given."]}, "run_times": {"this_property": ["r²SCAN+SOC single point with band energies (32 atoms, 18 k-points, with a search for the band edges over many further k-points): 37 s on 16 vCPUs (AMD EPYC)."]}}